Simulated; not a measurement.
{"material": "amorphous Hf₃₅Al₃₁Si₂₆Zr₈ oxide", "nominal_atomic_percent": {"Al": 10.9, "Hf": 12.3, "O": 64.85, "Si": 9.14, "Zr": 2.81}, "how_its_cells_were_made": "The learned potential PET-MAD-S 1.6 cooled 6 melts of about 99 atoms (starting temperature 4200 to 4500 K) at 93 to 99 K/ps, with its pressure corrected to DFT's, to 45% of their starting temperature, and then to 300 K in a few ps. VASP, in r²SCAN+rVV10 without spin, then relaxed each glass's atoms and volume at 0 K. Springs kept the hot anions from pairing. So fast a quench leaves more disorder than a real glass has, and the composition may really crystallise or unmix.", "cell": "Number 6 of 6. One cell's values scatter about the glass's.", "atoms_in_the_cell": {"Al": 10, "Hf": 12, "O": 63, "Si": 9, "Zr": 3}, "structure": {"method": "A learned potential's quench, last relaxed in r²SCAN+rVV10 by our DFT code.", "cubic_cell_side_angstrom": 10.618, "positions_angstrom": {"Al": [[9.54, 3.78, 10.6], [10.4, 6.06, 4.2], [0.19, 3.29, 7.8], [3.24, 1.1, 9.0], [5.3, 5.31, 2.96], [4.04, 9.56, 2.88], [1.25, 5.76, 6.87], [3.96, 10.59, 0.7], [7.88, 1.86, 7.11], [8.76, 6.61, 9.19]], "Hf": [[0.27, 1.09, 5.78], [5.16, 8.25, 5.98], [0.67, 1.24, 10.53], [0.67, 9.06, 8.48], [1.46, 8.54, 5.26], [3.71, 2.95, 1.55], [3.43, 2.34, 6.32], [6.48, 3.09, 4.53], [5.88, 10.38, 8.29], [5.74, 6.35, 8.77], [6.51, 8.19, 0.9], [7.72, 6.93, 3.7]], "O": [[8.07, 8.36, 2.12], [2.82, 1.39, 0.19], [8.23, 2.89, 3.05], [2.47, 9.31, 3.68], [0.13, 10.18, 4.19], [10.23, 2.86, 1.35], [10.17, 4.73, 6.91], [4.81, 1.59, 4.99], [2.28, 2.79, 2.79], [2.99, 9.19, 1.26], [5.03, 6.24, 6.8], [6.06, 4.44, 9.34], [5.58, 2.21, 0.35], [3.76, 0.72, 2.37], [6.49, 0.92, 3.38], [5.24, 3.42, 2.93], [0.67, 0.28, 1.65], [2.43, 3.88, 0.17], [4.27, 5.95, 4.3], [1.16, 6.47, 5.13], [5.65, 8.37, 8.03], [9.55, 5.4, 10.09], [3.66, 5.54, 9.36], [9.84, 7.62, 3.66], [8.89, 5.91, 5.18], [2.24, 1.04, 5.18], [10.23, 4.7, 3.19], [0.62, 9.89, 6.64], [4.94, 3.82, 5.82], [10.47, 2.78, 9.47], [8.66, 0.27, 1.65], [3.37, 2.91, 8.53], [1.39, 2.48, 6.83], [7.74, 3.7, 6.33], [2.76, 4.86, 6.35], [9.94, 10.48, 9.74], [6.07, 6.84, 2.35], [1.99, 8.34, 9.7], [6.9, 7.81, 5.11], [4.45, 10.52, 9.67], [7.23, 1.37, 5.55], [0.87, 7.4, 7.4], [7.93, 5.99, 7.72], [10.58, 2.13, 3.99], [1.37, 4.67, 8.42], [0.38, 8.31, 1.18], [4.37, 5.02, 1.39], [1.61, 0.37, 8.92], [4.11, 0.86, 7.46], [5.12, 9.57, 4.24], [7.92, 2.99, 0.02], [3.18, 8.39, 6.1], [6.67, 1.98, 8.49], [6.82, 5.06, 3.94], [9.29, 8.33, 8.86], [7.26, 7.01, 9.99], [2.42, 6.66, 1.02], [4.86, 7.2, 10.54], [7.2, 9.75, 10.03], [9.62, 2.02, 7.09], [5.35, 9.68, 1.51], [8.03, 10.59, 7.85], [5.93, 10.13, 6.3]], "Si": [[8.59, 5.07, 6.53], [2.67, 4.2, 9.24], [9.88, 3.16, 2.94], [3.75, 6.08, 0.34], [1.89, 8.16, 0.67], [6.49, 2.97, 9.8], [4.2, 5.28, 5.76], [5.89, 0.37, 4.86], [8.57, 9.82, 9.17]], "Zr": [[9.89, 9.39, 2.44], [1.83, 0.87, 3.22], [7.31, 1.56, 1.74]]}}, "density": {"method": "The volume that VASP's r²SCAN+rVV10 gave after the learned potential's quench.", "known_error": "It was 4% from the measured density (root mean square) in 45 oxide glasses and dense films.", "g_per_cm3": 5.47}, "thermal_conductivity": {"method": "Calculated by the harmonic theory of Allen and Feldman, in r²SCAN+rVV10 without spin, by our plane-wave PAW DFT code. That relaxed the cell's atoms again at its volume, to 0.003 eV/Å, and found its force constants by perturbation theory, at 500 eV and Γ. They were interpolated to 4×4×4 wavevectors, with the long-ranged forces of the Born charges. A mode's diffusivity sums its couplings to the others by the heat flux, and we gave that sum's delta function a Gaussian's standard deviation of 1.4 meV, which is four spacings of the lower half of the modes. The modes have Bose–Einstein statistics, and the structure is frozen at every temperature. Anharmonicity, the long free paths of sound waves, any electrons' heat and a film's interfaces are left out.", "known_error": "It usually reads low, and it failed its check on films. For about 55 bulk oxide glasses at room temperature, it gave a median 0.8 of the measured value, and 0.65 to 1.1 for eight in ten. About a quarter of those were measured as diffusivities, which we multiplied by our own heat capacities. For 19 oxide and nitride films the median was 0.8 too, but that range was 0.5 to 1.6, and it predicted the changes between one laboratory's films no better than assuming none. In–Zn and In–Ga–Zn oxides read 0.45 to 0.75, and no oxide of Hf or Zr could be checked. Other temperatures are nearly unchecked, and the cold values can be much lower still, as Si₃N₄'s was at 100 K.", "at_300_k_w_per_m_k": 0.82, "along_x_y_and_z_at_300_k_w_per_m_k": [0.736, 0.885, 0.839], "by_temperature_w_per_m_k": {"100 K": 0.38, "150 K": 0.543, "200 K": 0.663, "250 K": 0.753, "300 K": 0.82, "400 K": 0.908, "500 K": 0.961, "600 K": 0.994}}, "dielectric_response": {"method": "Perturbation theory in r²SCAN+rVV10 by our DFT code, on a shifted 2×2×2 mesh, with the ions' part from the harmonic modes at Γ. One soft mode can dominate that part in a cell.", "known_error": "These weren't themselves checked against measurements. In 356 oxide cells both constants were a median 2% above those of a method in VASP, whose static constant erred by about 25% against measured oxides. That one was 1.6 to 1.8 times too high for five of nine films with much La or Zr, and only 0.4 to 0.6 of the four highest measured constants, those of Nb₂O₅, SrTa₂O₆, LaLuO₃ and a bismuth borate.", "electronic_dielectric_constant": 3.33, "static_dielectric_constant": 10.9, "mean_born_charges_e": {"Al": 2.91, "Hf": 4.69, "O": -2.07, "Si": 3.44, "Zr": 4.7}}, "run_times": ["r²SCAN+rVV10 relaxation, perturbation theory with a field and Allen–Feldman sums in our DFT code (97 atoms): 566 s on 16 vCPUs (AMD EPYC)."]}